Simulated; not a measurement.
{"formula": "C2H3AgN3O4Re", "space_group": "P-1", "property": "electric field gradients and quadrupole couplings", "method": {"name": "r²SCAN+rVV10", "program": "dft", "known_error": "In our tests on 74 crystals, 83 quadrupole couplings of various elements lay typically 10% from the measured ones, and within 25% four times in five, though small ones can be far off."}, "notes": ["The gradients are for atoms at rest. Vzz is the tensor's principal value of largest size. A coupling is the size of eQVzz/h, for the isotope's tabulated quadrupole moment Q (Stone, IAEA, INDC(NDS)-0833, 2021). A site's number counts its element's sites in the structure's order. The gradients are calculated with harder PAW data than usual, which can change the gradients at elements other than Re by about a tenth.", "Spin–orbit coupling is left out, which can move the gradients at and beside Re. In our tests it moved some heavy elements' by next to nothing, and Bi's in Bi₂Se₃ by over half.", "Our tests had no ²H, and no ¹⁴N in a molecule. Where water or a CH₃, NH₃ or NH₄ group turns, a measured coupling is an average, and can be far smaller.", "The remaining notes are on the crystal's structure and ground state.", "r²SCAN+rVV10 puts Cu's and Ag's filled d levels too high, so such a compound's gap is typically 0.6 to 1.1 eV too narrow, and can close."], "caution": "Some of these results are doubtful; see the notes after them.", "structure": {"cell": {"a": 6.206, "b": 7.517, "c": 14.206, "alpha": 89.05, "beta": 81.73, "gamma": 89.19}, "sites": [["Ag", "2i", 0.2144, 0.1992, 0.2274], ["Ag", "2i", 0.2186, 0.6969, 0.2447], ["Re", "2i", 0.2576, 0.4838, 0.8095], ["Re", "2i", 0.3123, 1, 0.6676], ["C", "2i", 0.209, 0.2683, 0.4456], ["C", "2i", 0.2381, 0.7865, 0.0273], ["C", "2i", 0.2494, 0.0728, 0.0183], ["C", "2i", 0.2547, 0.5525, 0.448], ["O", "2i", 0.0163, 0.5678, 0.8711], ["O", "2i", 0.1061, 0.1514, 0.6531], ["O", "2i", 0.2523, 0.8783, 0.7736], ["O", "2i", 0.2694, 0.5164, 0.6881], ["O", "2i", 0.2672, 0.2572, 0.8324], ["O", "2i", 0.3314, 0.858, 0.5732], ["O", "2i", 0.4399, 0.8948, 0.3388], ["O", "2i", 0.4772, 0.5774, 0.8528], ["N", "2i", 0.2039, 0.3306, 0.3591], ["N", "2i", 0.2321, 0.8452, 0.1141], ["N", "2i", 0.2321, 0.5111, 0.3607], ["N", "2i", 0.239, 0.0273, 0.1084], ["N", "2i", 0.2407, 0.4039, 0.503], ["N", "2i", 0.2494, 0.9255, 0.9654], ["H", "2i", 0.1933, 0.1303, 0.467], ["H", "2i", 0.2333, 0.6486, 0.0086], ["H", "2i", 0.2557, 0.919, 0.8922], ["H", "2i", 0.2433, 0.4013, 0.5751], ["H", "2i", 0.2562, 0.2065, 0.9898], ["H", "2i", 0.2797, 0.6841, 0.4734]], "relaxed_in": "r²SCAN+rVV10", "starting_structure": "a measured one from the Crystallography Open Database"}, "values": {"sites": {"Ag1": {"Vzz_1e21_V_per_m2": -23.3, "asymmetry": 0.03}, "Ag2": {"Vzz_1e21_V_per_m2": -22.2, "asymmetry": 0.2}, "Re1": {"Vzz_1e21_V_per_m2": 9.7, "asymmetry": 0.64, "Vzz_axis": "towards a neighbouring O", "isotope": "187Re", "quadrupole_coupling_size_MHz": 455, "highest_NQR_line_MHz": 128}, "Re2": {"Vzz_1e21_V_per_m2": 10.9, "asymmetry": 0.37, "Vzz_axis": "at 13° to its shortest bond (to O)", "isotope": "187Re", "quadrupole_coupling_size_MHz": 513, "highest_NQR_line_MHz": 150}, "C1": {"Vzz_1e21_V_per_m2": -2.93, "asymmetry": 0.58}, "C2": {"Vzz_1e21_V_per_m2": -3.07, "asymmetry": 0.55}, "C3": {"Vzz_1e21_V_per_m2": -3.03, "asymmetry": 0.55}, "C4": {"Vzz_1e21_V_per_m2": -3.39, "asymmetry": 0.54}, "O1": {"Vzz_1e21_V_per_m2": 2.41, "asymmetry": 0.24, "isotope": "17O", "quadrupole_coupling_size_MHz": 1.49, "highest_NQR_line_MHz": 0.442}, "O2": {"Vzz_1e21_V_per_m2": 2.96, "asymmetry": 0.38, "isotope": "17O", "quadrupole_coupling_size_MHz": 1.83, "highest_NQR_line_MHz": 0.534}, "O3": {"Vzz_1e21_V_per_m2": 3.11, "asymmetry": 0.2, "isotope": "17O", "quadrupole_coupling_size_MHz": 1.92, "highest_NQR_line_MHz": 0.573}, "O4": {"Vzz_1e21_V_per_m2": 2.74, "asymmetry": 0.07, "isotope": "17O", "quadrupole_coupling_size_MHz": 1.7, "highest_NQR_line_MHz": 0.509}, "O5": {"Vzz_1e21_V_per_m2": 2.66, "asymmetry": 0.15, "isotope": "17O", "quadrupole_coupling_size_MHz": 1.64, "highest_NQR_line_MHz": 0.491}, "O6": {"Vzz_1e21_V_per_m2": 2.52, "asymmetry": 0.25, "isotope": "17O", "quadrupole_coupling_size_MHz": 1.56, "highest_NQR_line_MHz": 0.463}, "O7": {"Vzz_1e21_V_per_m2": 2.75, "asymmetry": 0.34, "isotope": "17O", "quadrupole_coupling_size_MHz": 1.7, "highest_NQR_line_MHz": 0.499}, "O8": {"Vzz_1e21_V_per_m2": 2.63, "asymmetry": 0.22, "isotope": "17O", "quadrupole_coupling_size_MHz": 1.63, "highest_NQR_line_MHz": 0.484}, "N1": {"Vzz_1e21_V_per_m2": 6.35, "asymmetry": 0.91, "isotope": "14N", "quadrupole_coupling_size_MHz": 3.14, "highest_NQR_line_MHz": 3.07}, "N2": {"Vzz_1e21_V_per_m2": -6.54, "asymmetry": 0.96, "isotope": "14N", "quadrupole_coupling_size_MHz": 3.23, "highest_NQR_line_MHz": 3.2}, "N3": {"Vzz_1e21_V_per_m2": 6.59, "asymmetry": 0.96, "isotope": "14N", "quadrupole_coupling_size_MHz": 3.26, "highest_NQR_line_MHz": 3.22}, "N4": {"Vzz_1e21_V_per_m2": 6.43, "asymmetry": 0.94, "isotope": "14N", "quadrupole_coupling_size_MHz": 3.18, "highest_NQR_line_MHz": 3.13}, "N5": {"Vzz_1e21_V_per_m2": -3.28, "asymmetry": 0.76, "isotope": "14N", "quadrupole_coupling_size_MHz": 1.62, "highest_NQR_line_MHz": 1.53}, "N6": {"Vzz_1e21_V_per_m2": -2.96, "asymmetry": 0.99, "isotope": "14N", "quadrupole_coupling_size_MHz": 1.46, "highest_NQR_line_MHz": 1.46}, "H1": {"Vzz_1e21_V_per_m2": 2.75, "asymmetry": 0.09, "isotope": "2H", "quadrupole_coupling_size_MHz": 0.19, "highest_NQR_line_MHz": 0.147}, "H2": {"Vzz_1e21_V_per_m2": 2.8, "asymmetry": 0.09, "isotope": "2H", "quadrupole_coupling_size_MHz": 0.194, "highest_NQR_line_MHz": 0.149}, "H3": {"Vzz_1e21_V_per_m2": 2.45, "asymmetry": 0.14, "isotope": "2H", "quadrupole_coupling_size_MHz": 0.17, "highest_NQR_line_MHz": 0.133}, "H4": {"Vzz_1e21_V_per_m2": 2.8, "asymmetry": 0.11, "isotope": "2H", "quadrupole_coupling_size_MHz": 0.193, "highest_NQR_line_MHz": 0.15}, "H5": {"Vzz_1e21_V_per_m2": 2.79, "asymmetry": 0.05, "isotope": "2H", "quadrupole_coupling_size_MHz": 0.193, "highest_NQR_line_MHz": 0.147}, "H6": {"Vzz_1e21_V_per_m2": 2.56, "asymmetry": 0.06, "isotope": "2H", "quadrupole_coupling_size_MHz": 0.177, "highest_NQR_line_MHz": 0.135}}}, "ground_state": {"method": "r²SCAN+rVV10", "program": "dft", "energy_above_hull_meV_per_atom": 184, "magnetic_order": "none"}, "notes_on_the_results": {"notes": ["By Löwdin's projections, Re1's d orbitals hold 4.63 electrons, and dxy + dx²−y² − (dxz + dyz)/2 − dz² is +0.02, with z along the axis of Vzz; Re2's d orbitals hold 4.61 electrons, and dxy + dx²−y² − (dxz + dyz)/2 − dz² is +0.01, with z along the axis of Vzz. These counts move charge from anions to cations, so they compare only between sites with like neighbours, and to about 0.03 electron. A positive imbalance makes Vzz more positive, but uneven p orbitals, which aren't counted, often outweigh it.", "Where the asymmetry is near 1, Vzz's sign and axis say little."]}, "run_times": {"this_property": ["r²SCAN+rVV10 single point with electric field gradients (56 atoms, 60 k-points, 800 eV cutoff): 2.1 min on 16 vCPUs (AMD EPYC).", "r²SCAN+rVV10 single point (56 atoms, 60 k-points): 58 s on 16 vCPUs (AMD EPYC).", "Together these used 49 vCPU-minutes."]}}